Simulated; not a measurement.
{"fragment": "Co(CH3N(CH2)CH2CH2N(CH3)CH3)Cl2", "formula": "CoC6H15N2Cl2", "face": "CoAl(110)", "about": "Part of a network of reactions for the thermal atomic layer deposition of CoAl on itself. The slab was cut from the crystal at rev-vdW-DF2's lattice (a = 2.839 Å), and is 6.2 Å thick, with its lowest 50% of atoms held and Al and Co outermost. It's the face that NiAl and RhAl have lowest in rev-vdW-DF2, and its surface energy is 5% above that of CoAl's own lowest, (210), at the middle of the film's range of chemical potentials. In rev-vdW-DF2's tests of this slab with Cl, CO and an adatom, a finer k-mesh than the energies' moved an energy of adsorption by up to 0.02 eV (0.8%), a wider cell (where the site was the same) by 0.006 eV (0.3%), and more held layers by 0.04 eV (1.9%), where the percentages are of those energies' mean size. The clean slab has no moment in rev-vdW-DF2, but r²SCAN+rVV10 has a magnetic state that is 41 meV an atom lower, which isn't used.", "method": "Plane-wave PAW DFT. rev-vdW-DF2 made the structures and vibrations, from starts that learned potentials proposed, and r²SCAN+rVV10, optB88-vdW and RPBE are single points on those structures. optB88-vdW is close kin to rev-vdW-DF2, so their agreement shows little, and RPBE has no dispersion, so it binds large fragments too weakly. A star marks what is adsorbed. Each fragment is alone in its cell on a clean face, where a film that grows is crowded and rough. Energies are electronic, with no zero-point energy unless they say so. The slab is Al56Co56, with its lowest 56 atoms held, in a cell of 1.60 nm² by 25 Å, with a dipole correction. Its k-mesh is 2×2 shifted for structures and 2×2 shifted for energies, which are extrapolated from a Gaussian smearing of 0.2 eV. Each energy had a search for lower electronic states. rev-vdW-DF2's also tested for a magnet, and the other methods have spin only where it found one. Free molecules and solids were relaxed in rev-vdW-DF2 too, in cells and meshes of their own, and each method has one cutoff for them and the slab. Atoms count as bonded within 1.22 times the sum of their covalent radii plus 0.1 Å, and hollows of different stacking aren't told apart. Wavenumbers are with the slab held still, so by the reduced mass the stretch of a bond to one of its atoms is too low, by up to about half where that atom is much the lighter.", "search": "The learned potential PET-MAD relaxed 112 starts, which were made by docking it at random sites. It then tried 96 changes to the lowest. Another learned potential relaxed 144 more starts. DFT relaxed 4 of the proposed structures.", "known_errors": ["Against 9 binding energies of H, O and small molecules on Ru, Rh and Ir, derived from measurements, the mean absolute error was 0.33 eV (29% of the mean size) in rev-vdW-DF2, 0.49 (43%) in r²SCAN+rVV10, 0.33 (29%) in optB88-vdW and 0.29 (25%) in RPBE. In rev-vdW-DF2, all of them were too strong. RPBE's error is mostly that of NH₃ and two alkanes, which it binds too weakly or not at all. In rev-vdW-DF2, 7 differences between them of over 0.2 eV (0.61 on average) were 25% off, and 100% had the right sign. So rev-vdW-DF2 missed our pass mark (0.2 eV and 25%, with differences under 50% off and 85% right in sign). Trends between faces are barely tested. No measured case had a halogen, a precursor or a large ligand, or was on Mo or a compound.", "In all 26 whole reactions that were checked against tabulated enthalpies (of metal halides, carbonyls and RuO₄), all four methods put the way from the gaseous precursor to the film too far uphill, by a mean 1.6 to 1.9 eV a molecule (47% to 57% of the mean size). Their spread doesn't show this error, and how it's shared among the steps is unknown.", "A random 75 early fragments were searched again, about three times as hard and from another seed. In rev-vdW-DF2 that found a state over 0.1 eV lower (3% of a mean formation energy) in 6 of them, by at most 0.8 eV. The larger ones among them had had about 50 to 65 starts on PET-MAD, where later ones have 112."], "first_starts_that_became_something_else_on_PET-MAD": {"Co(CH3N(CH2)CH2CH2N(CH3)CH3)Cl* + Cl*": 37, "Co(CH3N(CH)CH2CH2N(CH3)CH3)Cl2* + H*": 3, "Co(CH3N(CH2)CH2CH2N(CH3)CH3)* + 2 Cl*": 2, "Co(CH3N(C)CH2CH2N(CH3)CH3)Cl* + Cl* + 2 H*": 1, "others": 2}, "formation_energy_eV": {"reaction": "Co(solid) + 6 CH4(g) + 2 NH3(g) + 2 HCl(g) → Co(CH3N(CH2)CH2CH2N(CH3)CH3)Cl2* + 8.5 H2(g)", "rev-vdW-DF2": 3.24, "optB88-vdW": 3.05, "RPBE": 6.87, "range": "3.82 eV, 87% of their mean size (0.19 eV without RPBE)", "signs": "agree"}, "in_rev-vdW-DF2": {"bonded": "Co to 1 Al and 1 Co; C to 2 Co; H to 1 Co; Cl to 2 Al and 1 Co; Cl to 1 Co", "bonds_to_the_slab_Å": {"Co1–Al(s)": [2.44], "Co1–Co(s)": [2.55], "C2–Co(s)": [2.03, 2.22], "H3–Co(s)": [1.69], "Cl25–Co(s)": [2.33], "Cl25–Al(s)": [2.54, 2.62], "Cl26–Co(s)": [2.29]}, "own_bonds_Å": {"C2–H3": 1.19, "Co1–N5": 2.16, "C2–N5": 1.52, "N5–C6": 1.48, "N5–C10": 1.49, "C10–C13": 1.51, "Co1–N16": 2.22, "C13–N16": 1.48, "N16–C17": 1.48, "N16–C21": 1.48, "Co1–Cl25": 2.44, "Co1–Cl26": 2.32}, "bader_charge_e": -1.19, "bader_charges_e": {"Co1": 0.44, "C2": -0.12, "N5": -0.91, "C6": 0.29, "C10": 0.29, "C13": 0.31, "N16": -0.95, "C17": 0.29, "C21": 0.31, "Cl25": -0.72, "Cl26": -0.58}, "work_function_eV": {"clean": 5.01, "with_it": 3.67}, "d_band_centre_of_the_bonded_atoms_when_clean_eV": -0.72, "moment_of_the_cell_μB": 3.64, "largest_move_of_a_slab_atom_Å": 0.18, "wavenumbers_cm-1": "45 61 66 74 110 118 126 143 160 176 183 194 201 216 228 230 235 247 266 282 299 321 389 425 450 460 468 524 610 639 747 783 849 929 953 992 1002 1048 1059 1080 1090 1106 1151 1157 1177 1225 1262 1264 1294 1337 1371 1386 1391 1413 1417 1427 1429 1434 1443 1448 1455 1457 1573 2048 2792 2889 2893 2897 2900 2905 2966 2997 3002 3004 3008 3044 3050 3058", "poses_and_their_eV_above_it_on_the_structures_mesh": [["Co to 1 Al and 1 Co; C to 2 Co; H to 1 Co; Cl to 2 Al and 1 Co; Cl to 1 Co", 0.0], ["Co to 1 Al and 1 Co; C to 2 Co; H to 1 Co; Cl to 2 Al and 1 Co; Cl to 1 Co", 0.05], ["Co to 1 Al; C to 1 Al and 2 Co; H to 1 Co; Cl to 1 Co (×2)", 0.26], ["Co to 1 Al; C to 1 Co; Cl to 1 Co (×2)", 0.29]], "structure_Å": "Co1 0.00 0.00 2.06; C2 -1.36 2.83 1.57; H3 -2.43 2.31 1.55; H4 -1.65 3.76 2.12; N5 -0.66 1.98 2.62; C6 0.46 2.78 3.17; H7 1.15 3.04 2.36; H8 0.07 3.73 3.60; H9 1.00 2.22 3.94; C10 -1.65 1.74 3.70; H11 -1.90 2.69 4.20; H12 -2.57 1.36 3.23; C13 -1.13 0.73 4.71; H14 -0.20 1.09 5.17; H15 -1.87 0.59 5.52; N16 -0.84 -0.55 4.04; C17 -2.09 -1.32 3.85; H18 -2.55 -1.55 4.82; H19 -1.87 -2.25 3.32; H20 -2.81 -0.74 3.24; C21 0.08 -1.33 4.89; H22 0.24 -2.33 4.46; H23 -0.33 -1.45 5.91; H24 1.05 -0.82 4.94; Cl25 0.36 -2.41 1.87; Cl26 2.30 0.23 2.25; Al(s) -0.27 1.10 -0.10; Co(s) -0.32 -1.35 -0.08; Co(s) -0.41 3.51 -0.09; Co(s) -2.56 2.00 -0.11; Al(s) -0.31 -3.88 -0.09; Al(s) 2.09 -2.19 -0.08; Co(s) 2.05 0.32 -0.03"}, "notes_on_the_results": {"doubts": ["It has a moment, but r²SCAN+rVV10 would make the whole slab a magnet. So that method ran without spin, and its energy includes rev-vdW-DF2's change with spin, of -0.51 eV.", "The solid metal has r²SCAN+rVV10's own change with spin, which is larger than rev-vdW-DF2's. So no energy against it is given in that method where the surface takes rev-vdW-DF2's."]}, "run_times": ["a search for a fragment's poses with the learned potential PET-MAD (138 atoms): 1,098 s on 16 vCPUs (AMD EPYC).", "relaxations with a learned potential, and not DFT (138 atoms): 41 s on one shared H100.", "rev-vdW-DF2 relaxation of a slab, 5 runs (112 to 138 atoms): 90 to 3,239 s each on 16 vCPUs (AMD EPYC, Intel Xeon).", "rev-vdW-DF2 single point on a slab, with a search for lower electronic states, 4 runs (112 to 138 atoms): 39 to 1,144 s each on 16 vCPUs (AMD EPYC, Intel Xeon).", "r²SCAN+rVV10 single point on a slab, with a search for lower electronic states, 2 runs (112 to 138 atoms): 229 to 232 s each on 16 vCPUs (AMD EPYC).", "optB88-vdW single point on a slab, with a search for lower electronic states, 2 runs (112 to 138 atoms): 59 to 1,519 s each on 16 vCPUs (AMD EPYC).", "RPBE single point on a slab, with a search for lower electronic states, 2 runs (112 to 138 atoms): 37 to 1,928 s each on 16 vCPUs (AMD EPYC, Intel Xeon).", "rev-vdW-DF2 force constants of an adsorbate by finite differences in the DFT code, 5 runs (138 atoms): 1,572 to 5,511 s each on 16 vCPUs (AMD EPYC, Intel Xeon)."]}